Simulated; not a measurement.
{"material": "amorphous SiO₂/largely crystalline HfO₂ with an oxide layer of 50% Ba and 50% Y, at 3.6×10¹⁴ cations/cm²", "family": "thinner and thicker dipole layers between amorphous silica and largely crystalline hafnia", "design": {"dopant": "Y", "codopant": "Ba", "share": 50, "cations": 4}, "added_cations_1e14_per_cm2": {"Ba": 1.81, "Y": 1.81}, "method": "Learned potentials made this structure. NEP89 quenched the two films, and PET-MAD relaxed them, and then, with every mass set to 25 u, melted the middle of the stack at 5000 K, held it at 3200 K for 4.5 ps, cooled it to 1400 K in 9 ps and then to 100 K, and relaxed it. r²SCAN at 500 eV (PAW, Γ point, dipole correction) then relaxed it for up to 12 steps, towards 0.12 eV/Å. Atoms tagged 0 stayed where the potentials put them, and those tagged 2 moved as one body. The undoped stacks' and crystalline oxides' values were calculated beforehand in the DFT code, with the same PAW files. A threshold shift is the vacuum step of a blank, which is the same stack with a layer of HfO₂, less this stack's. The blank's layer has as many cations as this one. What HSE06 adds to the blank is taken from a blank with eight. No cell was tested for whether bonds still join the silica to the hafnia.", "check_against_measurements": "At this dose the method failed its check. With La, Al and Y, mean shifts from the blank were 0.165 V off, where predicting no shift gives 0.166, though the three came out in the measured order. From the stack with no layer, which wasn't the check's zero, they were 0.05 V off. The measured values were interpolated or scaled from other doses, and the other elements and quantities are unchecked at this one. No measured shift was compared for Ba. Measured with Y alone, in other stacks: −0.14 V for 0.1 nm of its oxide, and −0.22 V for 0.7 nm (Zheng et al., IEEE Transactions on Electron Devices, 2022).", "limits": "There is no silicon channel, gate metal or fixed charge, and the layer was put at the interface by hand. The potentials have no explicit long-range electrostatics. PET-MAD's energies favour large dipoles more than r²SCAN's do, so it probably exaggerates differences between layers. The slab's free faces can set its gap. The melt's height is fixed by an assumed volume for each oxide, which the added thickness mostly repeats.", "note": "This is one small glass. Its step scatters from glass to glass by 0.6 to 1.2 V, depending on the layer, so only the mean of many is a prediction. A state's shares are as the DFT code divides it among the atoms, and another division would give other shares.", "zero_of_the_shifts": "The blank only adds HfO₂ to HfO₂, which should shift nothing, yet its vacuum step lies 0.21 ± 0.05 V from that of the stack with no layer, for an unknown cause. So the zero of these shifts is unsure by about that much, and those from the blank were mostly more negative than the measured ones.", "threshold_shift_of_all_cells_V": {"mean": -0.535, "standard_error": 0.074, "cells": 128, "mean_from_the_stack_with_no_layer": -0.322}, "r2SCAN": {"vacuum_step_hafnia_less_silica_eV": -0.568, "slab_gap_eV": 4.407, "highest_filled_state_shares": {"O": 0.95, "Si": 0.0, "Hf": 0.04, "Y": 0.0, "Ba": 0.0}, "lowest_empty_state_shares": {"O": 0.5, "Si": 0.04, "Hf": 0.41, "Y": 0.04, "Ba": 0.01}, "threshold_shift_V": -0.704, "largest_force_left_eV_per_angstrom": 0.115, "dopants": {"Ba": {"effective_coordination_number": 8.14, "oxygen_bond_angstrom": 2.87, "share_of_its_oxygens_on_Si": 0.56, "share_of_its_oxygens_on_Hf": 0.72}, "Y": {"effective_coordination_number": 5.63, "oxygen_bond_angstrom": 2.292, "share_of_its_oxygens_on_Si": 0.25, "share_of_its_oxygens_on_Hf": 0.92}}, "Si_O_Si_bridges": 44, "oxygens_on_one_Si": 8, "O_O_bonds": 0}, "structure_from_the_learned_potentials": {"cell_angstrom": [10.5, 10.5, 28.0], "elements": "O Si O O O Si Si Si Si O O Si O O O O Si O O O O O O Si O Si O O O O O Si O O O O Si O O Si O O Si O Si Si O O O Si Si Si Si O Si Si O Si O O O Si Si O O O O O O O O O O Hf O O O Hf Hf Hf O O O Hf O O O O Hf Hf Hf Hf O Hf Hf O O O O O Hf Hf O O O Hf Hf Hf O O O O O O O Hf O O O O O O O Hf O O Hf Hf Hf O O Hf O O O O Hf O O O O O O Hf O O Y O O O Ba Ba Y", "tags": "100111011111110000011000110101110111101010111000010100011101000001110001222211122121211111112122112221212221222211121112211212122111221122112212111111111", "positions_angstrom": [[4.445, 9.778, 12.007], [4.524, 10.298, 5.843], [1.972, 4.996, 6.389], [3.167, 10.412, 9.832], [1.701, 4.925, 10.429], [3.803, 2.895, 12.21], [3.104, 3.962, 6.959], [0.244, 5.057, 11.112], [5.749, 9.221, 11.208], [0.737, 8.247, 10.574], [6.557, 7.085, 14.738], [0.582, 8.755, 12.134], [3.005, 1.506, 11.991], [7.514, 3.012, 10.429], [4.598, 0.019, 7.481], [3.506, 0.895, 5.18], [0.924, 6.164, 6.854], [7.426, 4.479, 6.236], [9.435, 8.549, 8.553], [0.529, 5.302, 12.705], [7.042, 10.084, 11.631], [1.912, 10.171, 6.785], [0.801, 6.593, 8.423], [9.848, 1.529, 6.187], [0.63, 7.921, 13.489], [5.363, 6.023, 14.417], [3.828, 8.836, 5.619], [9.908, 3.669, 11.127], [4.62, 3.964, 6.292], [2.774, 3.882, 12.987], [4.18, 6.092, 10.432], [10.382, 7.454, 9.449], [3.237, 8.404, 8.137], [8.808, 1.465, 12.133], [5.802, 4.541, 15.024], [1.819, 5.231, 15.062], [3.08, 0.004, 11.456], [7.57, 10.186, 7.436], [7.917, 3.738, 12.999], [2.565, 8.672, 6.663], [9.624, 9.567, 12.132], [9.697, 3.078, 6.594], [8.53, 3.022, 11.702], [6.048, 7.699, 11.562], [5.55, 6.19, 11.317], [2.15, 1.126, 6.063], [9.974, 0.565, 7.5], [9.91, 5.659, 6.47], [6.497, 2.114, 6.823], [3.269, 4.797, 10.006], [7.138, 0.727, 6.253], [8.569, 0.042, 11.385], [8.919, 4.444, 6.942], [8.658, 4.427, 8.56], [4.135, 9.626, 8.766], [7.294, 4.324, 9.503], [5.464, 9.25, 9.604], [1.434, 4.383, 13.734], [6.092, 4.233, 8.438], [1.762, 9.886, 12.15], [2.488, 2.455, 6.959], [8.942, 10.105, 8.318], [6.124, 3.7, 6.895], [1.508, 7.546, 6.18], [8.492, 1.073, 5.408], [6.806, 5.482, 10.546], [8.802, 0.216, 9.805], [9.809, 6.232, 10.434], [3.309, 4.565, 8.424], [6.03, 0.002, 5.307], [0.724, 1.404, 5.33], [3.988, 3.546, 10.732], [3.665, 2.801, 21.002], [5.415, 3.918, 21.284], [0.168, 5.328, 20.802], [5.408, 5.289, 22.752], [2.017, 6.586, 18.03], [7.11, 10.44, 18.719], [7.19, 5.382, 18.65], [7.168, 1.335, 22.393], [7.165, 0.078, 20.811], [0.448, 1.85, 17.284], [1.914, 0.038, 22.765], [6.561, 2.847, 14.36], [7.162, 8.052, 20.994], [5.489, 9.188, 19.251], [1.905, 9.767, 19.051], [10.241, 9.644, 16.945], [5.746, 7.758, 16.605], [3.861, 10.298, 18.671], [0.259, 5.563, 18.578], [1.675, 3.298, 16.335], [3.653, 5.329, 20.802], [8.961, 2.898, 17.318], [8.918, 3.916, 21.286], [8.911, 5.291, 22.753], [5.56, 1.168, 18.665], [3.395, 4.102, 17.107], [8.92, 0.039, 22.763], [5.415, 0.039, 22.766], [5.412, 9.169, 21.293], [3.52, 5.407, 18.655], [3.662, 0.077, 20.809], [2.302, 9.588, 15.168], [0.167, 2.802, 21.004], [3.658, 6.58, 22.387], [1.915, 3.919, 21.29], [0.104, 0.208, 18.518], [0.166, 0.079, 20.805], [0.161, 8.053, 20.997], [5.419, 2.482, 22.813], [1.907, 7.732, 22.817], [7.157, 3.88, 17.324], [4.404, 9.354, 16.875], [8.651, 1.276, 18.437], [3.666, 1.332, 22.393], [8.286, 2.416, 15.48], [9.095, 6.676, 18.985], [7.507, 6.653, 17.063], [1.918, 2.481, 22.82], [5.413, 7.729, 22.815], [10.339, 6.99, 16.539], [5.444, 1.569, 15.498], [7.16, 6.582, 22.382], [2.464, 1.94, 15.114], [7.158, 5.328, 20.798], [3.649, 0.44, 15.605], [8.913, 9.17, 21.289], [0.167, 1.33, 22.393], [5.364, 4.227, 19.182], [7.235, 9.203, 17.09], [8.982, 8.062, 17.521], [7.169, 2.802, 20.999], [8.908, 7.731, 22.814], [3.311, 1.256, 17.415], [8.932, 4.134, 19.117], [1.911, 9.17, 21.29], [3.66, 8.052, 21.003], [5.185, 6.531, 18.084], [1.806, 4.248, 19.196], [1.912, 5.29, 22.764], [8.916, 2.482, 22.82], [8.974, 9.372, 19.186], [0.161, 6.583, 22.387], [0.469, 3.283, 14.43], [10.417, 4.344, 16.969], [1.842, 7.471, 15.592], [5.214, 2.598, 12.891], [5.188, 5.692, 12.822], [4.205, 6.792, 15.309], [8.992, 5.627, 14.725], [0.145, 0.599, 14.581], [5.166, 2.847, 17.388]]}, "structure_after_r2SCAN": {"cell_angstrom": [10.5, 10.5, 28.0], "elements": "O Si O O O Si Si Si Si O O Si O O O O Si O O O O O O Si O Si O O O O O Si O O O O Si O O Si O O Si O Si Si O O O Si Si Si Si O Si Si O Si O O O Si Si O O O O O O O O O O Hf O O O Hf Hf Hf O O O Hf O O O O Hf Hf Hf Hf O Hf Hf O O O O O Hf Hf O O O Hf Hf Hf O O O O O O O Hf O O O O O O O Hf O O Hf Hf Hf O O Hf O O O O Hf O O O O O O Hf O O Y O O O Ba Ba Y", "tags": "100111011111110000011000110101110111101010111000010100011101000001110001222211122121211111112122112221212221222211121112211212122111221122112212111111111", "positions_angstrom": [[4.427, 9.729, 11.977], [4.524, 10.298, 5.843], [1.972, 4.996, 6.389], [3.185, 10.456, 9.804], [1.773, 4.998, 10.384], [3.946, 2.974, 12.154], [3.104, 3.962, 6.959], [0.318, 5.09, 11.055], [5.773, 9.253, 11.19], [0.766, 8.29, 10.532], [6.729, 7.248, 14.558], [0.609, 8.845, 12.072], [3.185, 1.551, 11.99], [7.579, 3.017, 10.399], [4.598, 0.019, 7.481], [3.506, 0.895, 5.18], [0.924, 6.164, 6.854], [7.426, 4.479, 6.236], [9.435, 8.549, 8.553], [0.614, 5.376, 12.628], [7.026, 10.171, 11.641], [1.912, 10.171, 6.785], [0.801, 6.593, 8.423], [9.848, 1.529, 6.187], [0.749, 8.011, 13.414], [5.526, 6.166, 14.346], [3.828, 8.836, 5.619], [10.047, 3.662, 11.02], [4.62, 3.964, 6.292], [2.895, 3.993, 12.846], [4.242, 6.15, 10.382], [10.395, 7.475, 9.439], [3.237, 8.404, 8.137], [8.868, 1.506, 12.102], [6.016, 4.692, 14.936], [2.067, 5.44, 14.895], [3.116, 0.061, 11.429], [7.57, 10.186, 7.436], [8.122, 3.889, 12.873], [2.565, 8.672, 6.663], [9.605, 9.561, 12.099], [9.697, 3.078, 6.594], [8.66, 3.061, 11.615], [6.164, 7.74, 11.491], [5.609, 6.244, 11.272], [2.15, 1.126, 6.063], [9.974, 0.565, 7.5], [9.91, 5.659, 6.47], [6.497, 2.114, 6.823], [3.337, 4.843, 9.988], [7.138, 0.727, 6.253], [8.569, 0.076, 11.38], [8.919, 4.444, 6.942], [8.658, 4.427, 8.56], [4.135, 9.626, 8.766], [7.301, 4.327, 9.492], [5.475, 9.276, 9.589], [1.604, 4.533, 13.648], [6.092, 4.233, 8.438], [1.714, 10.05, 12.041], [2.488, 2.455, 6.959], [8.942, 10.105, 8.318], [6.124, 3.7, 6.895], [1.508, 7.546, 6.18], [8.492, 1.073, 5.408], [6.851, 5.495, 10.526], [8.786, 0.222, 9.795], [9.835, 6.251, 10.415], [3.309, 4.565, 8.424], [6.03, 0.002, 5.307], [0.724, 1.404, 5.33], [4.093, 3.585, 10.657], [3.964, 3.071, 20.792], [5.715, 4.187, 21.074], [0.468, 5.597, 20.592], [5.708, 5.558, 22.543], [2.302, 6.846, 17.84], [7.396, 10.711, 18.51], [7.48, 5.648, 18.456], [7.467, 1.604, 22.183], [7.465, 0.348, 20.601], [0.731, 2.069, 17.139], [2.214, 0.308, 22.555], [6.796, 3.016, 14.231], [7.462, 8.321, 20.784], [5.793, 9.452, 19.034], [2.198, 10.014, 18.858], [10.537, 9.876, 16.757], [6.012, 8.015, 16.438], [4.149, 10.563, 18.468], [0.536, 5.823, 18.385], [1.975, 3.493, 16.251], [3.953, 5.598, 20.592], [9.252, 3.137, 17.15], [9.218, 4.186, 21.077], [9.211, 5.561, 22.544], [5.847, 1.43, 18.46], [3.707, 4.361, 16.92], [9.22, 0.308, 22.553], [5.715, 0.309, 22.557], [5.712, 9.439, 21.084], [3.811, 5.671, 18.453], [3.962, 0.347, 20.6], [2.58, 9.803, 14.925], [0.467, 3.071, 20.794], [3.958, 6.849, 22.177], [2.215, 4.188, 21.08], [0.387, 0.433, 18.342], [0.466, 0.349, 20.596], [0.461, 8.323, 20.787], [5.718, 2.751, 22.603], [2.207, 8.002, 22.607], [7.472, 4.158, 17.136], [4.658, 9.608, 16.679], [8.951, 1.531, 18.28], [3.966, 1.602, 22.183], [8.51, 2.592, 15.352], [9.365, 6.936, 18.801], [7.78, 6.925, 16.862], [2.218, 2.751, 22.61], [5.713, 7.999, 22.605], [10.599, 7.2, 16.387], [5.713, 1.726, 15.344], [7.46, 6.852, 22.173], [2.735, 2.184, 14.944], [7.458, 5.597, 20.588], [3.897, 0.675, 15.416], [9.213, 9.439, 21.08], [0.467, 1.6, 22.184], [5.66, 4.489, 18.972], [7.517, 9.472, 16.867], [9.255, 8.316, 17.336], [7.469, 3.072, 20.79], [9.208, 8.001, 22.604], [3.568, 1.527, 17.234], [9.23, 4.392, 18.924], [2.211, 9.439, 21.08], [3.96, 8.322, 20.793], [5.482, 6.805, 17.925], [2.098, 4.5, 18.973], [2.212, 5.559, 22.554], [9.216, 2.752, 22.61], [9.255, 9.623, 18.978], [0.461, 6.853, 22.177], [0.672, 3.454, 14.4], [10.718, 4.569, 16.811], [2.092, 7.69, 15.44], [5.382, 2.746, 12.807], [5.232, 5.789, 12.78], [4.409, 6.971, 15.245], [9.192, 5.897, 14.594], [0.37, 0.815, 14.456], [5.464, 3.112, 17.199]]}, "run_times": ["melt and quench of 2 cells with the learned potential PET-MAD, 64 runs (153 atoms): 1,870 to 5,090 s each on 4 vCPUs (AMD EPYC, Intel Xeon).", "r²SCAN relaxation, 128 runs (153 atoms): 103 to 1,250 s each on 16 vCPUs (AMD EPYC, Intel Xeon).", "HSE06 single point, 4 runs (153 atoms): 381 to 768 s each on 16 vCPUs (AMD EPYC, Intel Xeon)."]}